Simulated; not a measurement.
{"formula": "Re2P", "space_group": "Pnma", "property": "the elastic constants, and the bulk, shear and Young's moduli", "method": {"name": "small strains, starting from the crystal as relaxed in r²SCAN", "program": "our DFT code", "run_in": "r²SCAN", "as_run": ["Our DFT code strained the relaxed crystal, in r²SCAN."], "in_general": "The cell is strained slightly along each independent direction, its atoms are relaxed, and the elastic constants are read from the stresses, in the ground state's own method and magnetic order. The moduli are Hill's means for a dense polycrystal at 0 K. They say how a perfect crystal gives at first, and nothing of when it yields or breaks. Our DFT code, VASP or ABINIT gives the forces and stresses, and our own scripts fit the constants to them. Outside our DFT code they also relax the atoms, and they correct VASP's stress for its cutoff."}, "notes": ["Our DFT code strained the relaxed crystal, in r²SCAN."], "values": {"bulk_modulus_in_GPa": 316, "shear_modulus_in_GPa": 196, "Young's_modulus_in_GPa": 488}, "structure": {"cell": {"a": 5.528, "b": 2.946, "c": 10.054}, "sites": [["Re", "4c", 0.1465, 0.25, 0.2131], ["Re", "4c", 0.1749, 0.25, 0.9354], ["P", "4c", 0.0987, 0.25, 0.602]], "relaxed_in": "r²SCAN", "starting_structure": "a measured one from the Crystallography Open Database"}, "notes_on_the_results": {"notes": ["Elastic constants in GPa (atoms relaxed under strains of about 2%, x along a and y in the plane of a and b): C₁₁ = 673, C₁₂ = 215, C₁₃ = 203, C₂₂ = 522, C₂₃ = 163, C₃₃ = 524, C₄₄ = 221, C₅₅ = 196, C₆₆ = 189.", "A polycrystal, by Hill's mean: bulk modulus 316 GPa, shear modulus 196 GPa, Young's modulus 488 GPa, Poisson's ratio 0.24."]}, "run_times": {"this_calculation": ["Our DFT code, r²SCAN relaxation in a fixed cell for the elastic constants, 6 runs (12 atoms, 1,932 k-points): from 2.1 min (6 steps) to 3.5 min (7 steps) on 16 vCPUs (AMD EPYC), summing to 16 min."]}}